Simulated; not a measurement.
{"material": "amorphous Si₃₄Te₆₆", "family": "selector and phase-change alloys", "design": {"base": "Te", "second": "Si", "second_percent": 34, "third": null, "third_percent": 0, "fourth": null, "fourth_percent": 0}, "nominal_atomic_percent": {"Si": 34.0, "Te": 66.0}, "method": "One cell of this glass, which learned potentials quenched from the melt and DFT then relaxed. One cell's values scatter about the glass's. The melts were cooled under a load, which was chosen to bring six trial glasses near their measured densities. So fast a quench leaves more disorder than a real glass has, and the composition may really crystallise or unmix. VASP then calculated the cells in r²SCAN+rVV10 at one k-point, without spin. A cell counts as relaxed if no force is over 0.15 eV/Å. A learned potential proposes how the ions follow a strain or a field, and directions in which it slides are pinned. That can leave one cell's modulus a fifth too high. The moduli are Voigt's averages, an upper bound. Neighbours are counted within 0.4 Å of the sum of their covalent radii but not across four-membered rings, and their means are over the atoms. The mean bond length averages each kind of bond's median. The formation energy is from the elements' crystals and molecules, whose runs had their own cutoff and k-meshes, with no correction. The electrons' responses are plain r²SCAN's. The spectrum is of independent electrons on a finer mesh, with the empty bands raised by HSE06's shift. Tauc's line is fitted where α is 100,000 to 400,000 per cm. The index is at 1550 nm, from that spectrum alone. The index leaves out the defects' absorption, below the Tauc gap or under 0.25 eV in r²SCAN. A nearly gapless cell's index can be a fifth from the others'.", "check_against_measurements": {"summary": "Against measurements on chalcogenide films and glasses, this method's mean error, and its root-mean-square error in a change, were: density 3% low and 4% (32 cases, and 1 with no value); Young's modulus 14% low and 20% (32 cases); index 7% high and 11% (18 cases); dielectric constant κ 4% high and 24% (8 cases, and 2 with no value); Tauc gap 22% low and 29% (27 cases). Over amorphous materials of all sorts, they were 1% high and 2% for 50 bond lengths, and 1% high and 13% for 53 coordination numbers. Between like materials the Tauc gap did no better than predicting no change. There were too few cases to judge dielectric constant κ. No formation energy or thermal conductivity was compared.", "properties": {"density": {"bar": "met", "least_change_taken_as_resolved": "10%"}, "Young's modulus": {"bar": "missed, with an error in a change of 20%, against a bar of 13% and 44% for predicting no change", "least_change_taken_as_resolved": "22%"}, "refractive index": {"bar": "missed, with an error in a change of 11%, against a bar of 3.5% and 22% for predicting no change", "least_change_taken_as_resolved": "13%"}, "mean bond length": {"bar": "missed, with an error in a change of 2.7% among films, against a bar of 2% and 22% for predicting no change", "least_change_taken_as_resolved": "4%"}, "mean coordination number": {"bar": "missed, with an error in a change of 13% (15% among films), against a bar of 10% and 69% for predicting no change", "least_change_taken_as_resolved": "17%"}}, "failed": {"Tauc gap, between like materials": "an error in a change of 29%, against a bar of 9% and 24% for predicting no change"}}, "atoms_in_the_cell": {"Si": 34, "Te": 66}, "density_g_per_cm3": 4.444, "youngs_modulus_gpa": 19.368, "mean_coordination": 2.7, "mean_bond_length_angstrom": 2.544, "formation_energy_ev_per_atom": 0.029, "bulk_modulus_gpa": 15.367, "shear_modulus_gpa": 7.508, "failures": [], "structure_from_the_learned_potential": {"cubic_cell_side_angstrom": 15.181, "positions_angstrom": {"Si": [[10.736, 4.06, 0.992], [4.634, 4.281, 13.68], [14.577, 12.853, 10.565], [5.002, 5.21, 10.749], [7.626, 11.962, 12.794], [13.497, 5.579, 12.049], [8.501, 14.555, 6.833], [11.861, 2.114, 13.236], [7.637, 10.891, 14.852], [5.403, 11.727, 11.869], [10.628, 15.081, 4.575], [11.264, 13.386, 13.133], [2.842, 4.558, 1.832], [3.55, 13.902, 2.618], [10.809, 7.894, 6.666], [3.383, 2.244, 1.448], [2.822, 10.487, 4.431], [14.246, 2.345, 10.395], [0.475, 10.648, 2.331], [7.409, 7.035, 4.768], [9.861, 10.53, 0.549], [1.273, 14.408, 2.326], [14.959, 9.1, 11.34], [0.703, 14.818, 10.258], [4.255, 12.349, 4.251], [8.902, 13.846, 13.396], [6.963, 4.971, 7.833], [6.849, 7.261, 8.334], [13.832, 9.947, 8.026], [7.546, 12.198, 9.452], [6.608, 12.494, 1.043], [6.998, 14.408, 10.233], [10.503, 5.832, 9.353], [0.58, 5.655, 3.851]], "Te": [[2.69, 9.443, 2.132], [9.264, 8.082, 8.811], [11.752, 2.04, 10.732], [14.223, 7.653, 4.276], [0.419, 5.073, 1.432], [12.499, 15.15, 14.479], [12.694, 2.785, 2.002], [2.998, 14.124, 9.384], [11.022, 6.135, 11.816], [0.357, 11.365, 12.395], [8.419, 14.319, 0.687], [0.524, 1.272, 12.156], [2.878, 4.551, 11.887], [6.75, 4.986, 1.557], [3.129, 5.564, 4.136], [10.249, 11.227, 3.007], [12.236, 5.986, 7.495], [13.729, 3.762, 13.862], [12.08, 13.249, 10.687], [4.339, 13.331, 0.297], [8.305, 12.059, 7.085], [1.687, 8.368, 9.883], [1.687, 2.325, 4.738], [11.765, 2.136, 4.519], [14.725, 4.811, 9.976], [6.495, 11.451, 3.359], [5.359, 7.706, 10.264], [0.4, 8.149, 7.349], [6.385, 8.77, 6.339], [9.072, 4.006, 2.835], [4.017, 6.083, 0.172], [0.058, 12.694, 0.897], [3.184, 8.87, 6.373], [9.666, 2.913, 14.187], [13.81, 8.985, 1.872], [4.804, 3.969, 8.585], [5.139, 2.098, 14.806], [11.772, 11.072, 14.139], [4.424, 13.653, 6.266], [0.362, 15.048, 4.608], [14.707, 7.473, 13.266], [6.368, 7.614, 2.589], [0.492, 11.462, 4.715], [12.762, 9.185, 10.14], [14.868, 1.001, 8.353], [6.405, 8.781, 14.169], [8.103, 15.116, 4.42], [8.898, 3.884, 9.061], [5.314, 11.085, 9.438], [14.789, 4.114, 5.561], [11.737, 6.304, 0.246], [11.975, 10.122, 6.343], [4.731, 14.267, 11.633], [6.808, 0.697, 8.206], [10.96, 15.102, 7.115], [9.459, 7.995, 0.616], [4.372, 1.004, 3.463], [9.104, 10.993, 11.025], [11.924, 13.446, 3.119], [14.986, 12.158, 8.148], [6.783, 4.636, 12.43], [6.824, 4.661, 5.365], [9.83, 7.661, 4.386], [1.244, 1.126, 0.661], [4.064, 10.131, 13.264], [8.412, 0.582, 11.813]]}}, "structure_relaxed_by_dft": {"cubic_cell_side_angstrom": 15.188, "positions_angstrom": {"Si": [[10.781, 4.072, 0.87], [4.54, 4.373, 13.738], [14.293, 12.88, 10.657], [4.981, 5.075, 10.726], [7.727, 11.977, 12.792], [13.564, 5.58, 12.013], [8.629, 14.346, 6.691], [11.959, 2.108, 13.144], [7.743, 10.924, 14.857], [5.53, 11.673, 11.925], [10.76, 15.093, 4.412], [11.143, 13.409, 13.059], [2.84, 4.831, 2.044], [3.679, 14.195, 2.503], [10.837, 7.877, 6.685], [3.353, 2.504, 1.641], [2.432, 10.958, 4.288], [14.364, 2.353, 10.338], [0.11, 10.772, 2.044], [7.436, 6.916, 4.841], [9.922, 10.577, 0.595], [1.375, 14.564, 2.338], [14.996, 9.094, 11.408], [0.595, 14.689, 10.344], [4.179, 12.494, 4.016], [8.827, 13.958, 13.305], [6.982, 4.811, 7.871], [6.817, 7.116, 8.291], [14.026, 9.729, 8.076], [7.654, 12.1, 9.428], [6.614, 12.511, 0.974], [7.003, 14.334, 10.049], [10.529, 5.743, 9.353], [0.572, 5.78, 4.204]], "Te": [[2.241, 9.377, 2.356], [9.242, 7.949, 8.795], [11.859, 2.076, 10.63], [14.274, 7.722, 4.71], [0.409, 5.33, 1.719], [12.612, 15.098, 14.244], [12.727, 2.775, 1.883], [2.587, 13.175, 9.824], [11.058, 6.077, 11.829], [15.165, 11.402, 12.537], [8.364, 14.407, 0.593], [0.642, 1.277, 12.118], [2.822, 4.677, 11.92], [6.765, 4.929, 1.498], [3.156, 5.876, 4.324], [10.238, 11.309, 3.04], [12.208, 5.904, 7.416], [13.819, 3.767, 13.829], [11.815, 13.247, 10.569], [4.322, 13.285, 0.252], [8.342, 11.865, 7.046], [1.804, 8.642, 10.047], [1.88, 2.338, 4.945], [11.849, 2.162, 4.426], [14.76, 4.811, 9.894], [6.382, 11.459, 3.272], [5.351, 7.549, 10.255], [0.571, 8.035, 7.283], [6.022, 8.4, 6.318], [9.106, 3.99, 2.716], [3.959, 6.201, 0.212], [0.281, 12.965, 0.711], [2.894, 10.484, 6.766], [9.739, 2.843, 14.099], [13.571, 9.235, 1.322], [4.84, 3.733, 8.613], [4.975, 2.209, 14.894], [11.917, 11.271, 14.368], [4.212, 13.043, 6.448], [0.602, 15.013, 4.711], [14.714, 7.442, 13.321], [6.427, 7.497, 2.627], [0.035, 11.772, 4.414], [12.829, 9.019, 10.135], [15.018, 0.933, 8.366], [6.693, 8.733, 14.184], [8.226, 14.968, 4.299], [8.844, 3.834, 9.27], [5.462, 10.893, 9.52], [15.015, 4.002, 5.817], [11.725, 6.339, 0.113], [12.072, 10.083, 6.481], [4.766, 14.15, 11.487], [6.826, 0.473, 7.923], [11.079, 14.916, 6.952], [9.497, 8.009, 0.737], [4.682, 1.174, 3.362], [9.156, 10.885, 11.068], [11.957, 13.481, 2.874], [15.021, 12.104, 8.317], [6.717, 4.54, 12.477], [7.05, 4.456, 5.403], [9.782, 7.775, 4.428], [1.181, 1.434, 0.911], [4.277, 10.067, 13.381], [8.333, 0.605, 11.608]]}}, "run_times": ["melt and quench on a learned NEP in LAMMPS, and an anneal on PET-MAD-S 1.6, 6 runs (100 atoms): 992 to 1,438 s each on 4 vCPUs (AMD EPYC).", "r²SCAN+rVV10 relaxation in VASP, 6 runs (100 atoms): 661 to 2,098 s each on 16 vCPUs (AMD EPYC, Intel Xeon).", "r²SCAN response to a field in VASP, 4 runs (100 atoms): 1,040 to 3,485 s each on 16 vCPUs (AMD EPYC, Intel Xeon).", "r²SCAN+rVV10 force constants in VASP, 4 runs (100 atoms): 729 to 1,622 s each on 16 vCPUs (AMD EPYC, Intel Xeon).", "r²SCAN+rVV10 elastic constants in VASP, 6 runs (100 atoms): 827 to 1,569 s each on 16 vCPUs (AMD EPYC, Intel Xeon).", "HSE06 levels in VASP, 4 runs (100 atoms): 139 to 400 s each on 16 vCPUs (AMD EPYC, Intel Xeon).", "r²SCAN optical spectrum in VASP, 4 runs (100 atoms): 424 to 1,077 s each on 16 vCPUs (AMD EPYC, Intel Xeon)."]}